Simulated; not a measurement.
{"formula": "CaAu2F8", "space_group": "I422", "property": "piezoelectric response", "method": {"name": "r²SCAN, from the Berry phases and stresses of strained cells, the Born charges and the vibrations at Γ, at 0 K", "program": "dft", "known_error": "In our tests of r²SCAN on three crystals like wurtzite, d₃₃ was 2 to 20% from the measured one, and a soft crystal's coefficients, or those whose electrons' and atoms' parts largely cancel, can be much further off."}, "notes": ["The coefficients are the independent ones of one domain, in Voigt's notation, with x along a and y in the plane of a and b. e is for a held strain, and d for a free crystal. Both change sign in the inverted crystal.", "The values leave out spin–orbit coupling.", "The remaining notes are on the crystal's structure and ground state.", "In our tests on compounds of Rh, Ir, Pd, Pt or Au with oxygen or a halogen, the gap in r²SCAN was typically 30 to 50% narrower than HSE06's, which may itself be too wide."], "caution": "Some of these results are doubtful; see the notes after them.", "values": {"largest_longitudinal_e_C_per_m2": 0.0, "largest_longitudinal_d_pC_per_N": 0.0, "largest_shear_d_pC_per_N": 0.4, "size_of_hydrostatic_d_pC_per_N": 0.0, "largest_longitudinal_g_mV_m_per_N": 0.0, "largest_thickness_coupling_k2_percent": 0.0, "largest_shear_thickness_coupling_k2_percent": 0.0, "largest_clamped_film_e31f_C_per_m2": 0.01, "largest_harvesting_figure_GPa": 0.0, "e_C_per_m2": {"e14": -0.01}, "d_pC_per_N": {"d14": -0.4}, "elastic_constants_GPa": {"C11": 51.4, "C12": 31.4, "C13": 30.2, "C33": 73.5, "C44": 22.4, "C66": 23.0}}, "structure": {"cell": {"a": 5.62, "c": 10.505}, "sites": [["Ca", "2a", 0, 0, 0], ["Au", "4d", 0, 0.5, 0.25], ["F", "16k", 0.1642, 0.3173, 0.8793]], "relaxed_in": "r²SCAN", "starting_structure": "a calculated one, made by putting other elements into a structure from the Materials Project or the Crystallography Open Database and relaxing it with the learned potential PET-OMat"}, "ground_state": {"method": "r²SCAN", "program": "dft", "energy_above_hull_meV_per_atom": 15, "magnetic_order": "none"}, "notes_on_the_results": {"notes": ["Its symmetry allows a shear response alone, and no longitudinal one. Of e₁₄, −0.08 comes from the electrons with the atoms held, and +0.07 from the atoms' shifts, to which the vibration at 94 cm⁻¹ (81% Au and 18% F, by kinetic energy) gives +0.08.", "A plate's most nearly longitudinal thickness vibration has a coupling k² of under 0.1%, however the plate is cut. A shear thickness vibration's k² is under 0.1% in any cut.", "In a film that its substrate holds in the plane, the transverse coefficient e₃₁,f, which is the charge on its faces for a stretch in the plane, is up to 0.01 C/m² in size, with the film's normal along (x, y, z) = (0.40, 0.91, 0.13). The harvesting figure e₃₁,f²/ε is under 0.1 GPa.", "The largest shear coefficient of any cut is 0.4 pC/N in size, with the field along any direction normal to c, and the shear in the plane normal to the field. The crystal isn't polar, so an equal pressure on all sides gives no polarisation.", "No total e here reaches 0.1 C/m², and two programs' values can differ by 0.02 C/m², so e and the figures that follow from it are rough.", "The remaining notes are on the crystal's structure and ground state.", "The crystal lies 15 meV per atom above another structure of this formula, one built by analogy with a form of CdAu₂F₈, in space group P4/mcc."]}, "run_times": {"this_property": ["r²SCAN DFPT Γ-point phonons, permittivity and Born charges with their ground state (11 atoms, 5×5×5 k-mesh, further k-points of its own for the field's response): 25 s on 16 vCPUs (AMD EPYC).", "r²SCAN single point with Berry-phase polarisation, 5 runs (11 atoms, 5×5×5 k-mesh): 10 to 18 s each on 4 vCPUs (AMD EPYC), summing to 69 s.", "Together these used 11 vCPU-minutes."]}}